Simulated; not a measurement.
{"material": "amorphous Si₇₆Zr₂₄ oxide", "family": "silicate glasses and oxynitrides", "design": {"base": "Si", "second": "Zr", "second_percent": 24, "third": null, "third_percent": 0, "fourth": null, "fourth_percent": 0, "nitrogen": 0}, "nominal_atomic_percent": {"O": 66.67, "Si": 25.33, "Zr": 8.0}, "method": "One cell of this glass, which learned potentials quenched from the melt and DFT then relaxed. One cell's values scatter about the glass's. Springs kept the hot anions from pairing. So fast a quench leaves more disorder than a real glass has, and the composition may really crystallise or unmix. VASP then calculated the cells in r²SCAN+rVV10 at one k-point, without spin. A learned potential proposes how the ions follow a strain or a field, and directions in which it slides are pinned. That can leave one cell's modulus a fifth too high. The moduli are Voigt's averages, an upper bound. Neighbours are counted within 1.32 times the cation's usual distance to its three nearest anions, and their means are over the cations. The mean bond length averages each kind of bond's median. The formation energy is from the elements' crystals and molecules, with no correction. The electrons' responses are plain r²SCAN's. The spectrum is of independent electrons on a finer mesh, with the empty bands raised by HSE06's shift. Tauc's line is fitted where α is 30,000 to 200,000 per cm, and no gap is given where it ends well below the cells' lowest transitions. The index is at 633 nm, from ε∞ in a finite field, with that spectrum's dispersion.", "check_against_measurements": {"summary": "Against measurements on dense films and bulk glasses of oxides and oxynitrides, this method's mean error, and its root-mean-square error in a change, were: density 1% low and 5% (45 cases); Young's modulus 18% low and 21% (29 cases); index 1% high and 3% (34 cases); dielectric constant κ 3% low and 37% (76 cases); Tauc gap 13% low and 23% (31 cases, and 1 with no value). Over amorphous materials of all sorts, they were 1% high and 2% for 50 bond lengths, and 1% high and 13% for 53 coordination numbers. No formation energy or thermal conductivity was compared.", "properties": {"density": {"bar": "met", "least_change_taken_as_resolved": "12%"}, "Young's modulus": {"bar": "missed, with an error in a change of 21% (23% among films), against a bar of 11% and 64% for predicting no change", "least_change_taken_as_resolved": "26%"}, "refractive index": {"bar": "missed, with an error in a change of 4.1% among films, against a bar of 3.5% and 19% for predicting no change", "least_change_taken_as_resolved": "7%"}, "dielectric constant κ": {"bar": "missed, with an error in a change of 37% (45% among films), against a bar of 15% and 90% for predicting no change", "least_change_taken_as_resolved": "57%"}, "Tauc gap": {"bar": "missed, with an error in a change of 23%, against a bar of 9% and 39% for predicting no change", "least_change_taken_as_resolved": "26%"}, "mean bond length": {"bar": "missed, with an error in a change of 2.7% among films, against a bar of 2% and 22% for predicting no change", "least_change_taken_as_resolved": "4%"}, "mean coordination number": {"bar": "missed, with an error in a change of 13% (15% among films), against a bar of 10% and 69% for predicting no change", "least_change_taken_as_resolved": "17%"}}}, "atoms_in_the_cell": {"O": 66, "Si": 25, "Zr": 8}, "density_g_per_cm3": 2.925, "youngs_modulus_gpa": 76.734, "mean_coordination": 4.485, "mean_bond_length_angstrom": 1.78, "formation_energy_ev_per_atom": -3.102, "bulk_modulus_gpa": 54.114, "shear_modulus_gpa": 30.362, "failures": [], "structure_from_the_learned_potential": {"cubic_cell_side_angstrom": 11.262, "positions_angstrom": {"O": [[6.713, 8.393, 4.731], [8.25, 2.427, 3.502], [5.38, 10.758, 4.137], [0.946, 8.878, 11.06], [7.205, 2.252, 7.152], [9.288, 2.625, 0.611], [7.911, 6.197, 0.617], [6.113, 5.86, 5.383], [10.064, 10.823, 1.161], [0.678, 3.738, 8.123], [8.255, 8.862, 0.462], [0.14, 10.31, 3.273], [10.016, 4.822, 3.541], [3.574, 6.276, 9.976], [5.643, 7.792, 10.585], [4.553, 2.709, 0.089], [1.068, 0.569, 1.275], [6.925, 9.364, 8.948], [9.075, 0.501, 7.757], [0.421, 10.377, 5.794], [9.182, 9.106, 7.792], [10.658, 4.283, 10.494], [5.045, 5.931, 3.026], [8.676, 6.603, 4.999], [10.733, 1.552, 3.094], [1.809, 8.728, 4.299], [2.127, 0.521, 10.205], [7.028, 3.795, 10.859], [7.295, 7.387, 7.111], [5.154, 10.362, 10.713], [8.928, 2.778, 9.106], [1.324, 1.078, 7.25], [3.021, 4.852, 7.124], [3.649, 4.727, 4.748], [9.526, 10.479, 10.089], [10.53, 5.1, 6.178], [4.397, 8.943, 8.599], [2.482, 0.029, 4.236], [4.782, 0.036, 7.387], [9.995, 2.666, 6.677], [2.484, 6.561, 3.249], [0.037, 6.875, 4.506], [3.044, 2.589, 2.801], [5.984, 1.641, 9.675], [3.838, 0.511, 1.53], [7.199, 4.222, 2.093], [5.276, 4.069, 8.943], [2.022, 3.707, 10.544], [1.325, 3.486, 5.641], [8.348, 7.268, 9.525], [4.44, 8.44, 3.417], [3.41, 2.487, 8.631], [10.212, 7.236, 0.054], [5.375, 5.461, 0.435], [0.5, 7.774, 2.109], [2.451, 9.938, 7.372], [1.158, 6.051, 0.212], [0.081, 10.426, 8.45], [7.526, 0.141, 0.536], [3.943, 2.509, 6.009], [0.725, 3.545, 1.404], [4.518, 9.067, 5.98], [5.94, 1.721, 2.358], [5.856, 3.549, 4.162], [11.023, 1.623, 10.135], [3.776, 7.365, 1.154]], "Si": [[2.927, 3.811, 5.858], [7.211, 7.055, 5.519], [5.511, 9.159, 9.735], [4.062, 9.843, 7.307], [1.173, 7.453, 3.543], [9.68, 10.477, 8.444], [5.178, 5.013, 4.358], [5.698, 3.156, 10.212], [7.91, 8.233, 8.311], [6.886, 4.971, 0.706], [8.755, 2.116, 7.616], [0.005, 3.731, 6.64], [6.817, 2.913, 3.024], [8.648, 7.397, 11.106], [10.098, 5.831, 4.791], [8.712, 10.402, 0.29], [11.08, 0.245, 2.289], [0.458, 7.503, 0.528], [5.296, 9.206, 4.557], [1.28, 10.232, 4.414], [9.898, 2.823, 10.399], [1.112, 10.769, 7.175], [4.552, 6.747, 11.149], [0.764, 4.484, 0.082], [3.931, 7.076, 2.739]], "Zr": [[9.807, 3.163, 2.483], [5.196, 1.927, 7.577], [4.113, 0.966, 3.498], [0.548, 10.818, 10.762], [1.494, 2.043, 8.932], [3.301, 4.59, 8.986], [2.56, 2.179, 1.041], [5.595, 0.744, 0.402]]}}, "structure_relaxed_by_dft": {"cubic_cell_side_angstrom": 11.22, "positions_angstrom": {"O": [[6.702, 8.393, 4.73], [8.277, 2.404, 3.491], [5.349, 10.753, 4.176], [0.935, 8.822, 10.999], [7.189, 2.267, 7.102], [9.271, 2.609, 0.641], [7.835, 6.174, 0.623], [6.041, 5.88, 5.38], [10.031, 10.802, 1.142], [0.832, 3.8, 8.078], [8.221, 8.834, 0.487], [0.176, 10.247, 3.215], [9.98, 4.832, 3.558], [3.512, 6.239, 9.884], [5.599, 7.736, 10.53], [4.512, 2.682, 0.113], [1.072, 0.583, 1.233], [6.878, 9.353, 8.954], [9.042, 0.51, 7.712], [0.365, 10.339, 5.75], [9.112, 9.074, 7.742], [10.634, 4.247, 10.428], [5.074, 5.921, 2.975], [8.632, 6.58, 5.042], [10.755, 1.541, 3.115], [1.84, 8.705, 4.312], [2.126, 0.459, 10.093], [6.982, 3.74, 10.828], [7.204, 7.363, 7.126], [5.08, 10.314, 10.727], [8.864, 2.755, 9.101], [1.254, 1.104, 7.2], [3.138, 4.76, 6.961], [3.651, 4.646, 4.601], [9.473, 10.436, 10.046], [10.546, 5.116, 6.185], [4.345, 8.931, 8.583], [2.456, 0.059, 4.271], [4.785, 0.024, 7.33], [10.005, 2.696, 6.716], [2.511, 6.532, 3.271], [0.032, 6.896, 4.506], [3.008, 2.633, 2.866], [5.906, 1.623, 9.614], [3.81, 0.547, 1.61], [7.159, 4.2, 2.089], [5.201, 4.071, 8.926], [2.029, 3.648, 10.517], [1.32, 3.452, 5.562], [8.333, 7.255, 9.507], [4.456, 8.43, 3.365], [3.405, 2.464, 8.515], [10.163, 7.165, 0.124], [5.312, 5.4, 0.399], [0.55, 7.737, 2.109], [2.426, 9.939, 7.297], [1.174, 6.016, 0.193], [0.065, 10.377, 8.408], [7.484, 0.161, 0.537], [3.917, 2.369, 5.804], [0.705, 3.55, 1.42], [4.484, 8.997, 5.953], [5.909, 1.73, 2.405], [5.926, 3.561, 4.207], [10.981, 1.602, 10.083], [3.729, 7.317, 1.122]], "Si": [[2.939, 3.722, 5.709], [7.163, 7.051, 5.531], [5.455, 9.132, 9.728], [4.032, 9.799, 7.266], [1.199, 7.432, 3.554], [9.623, 10.436, 8.403], [5.186, 5.006, 4.313], [5.633, 3.138, 10.173], [7.85, 8.213, 8.306], [6.83, 4.933, 0.701], [8.733, 2.125, 7.596], [0.065, 3.744, 6.626], [6.836, 2.898, 3.039], [8.608, 7.364, 11.095], [10.066, 5.841, 4.809], [8.669, 10.374, 0.296], [11.062, 0.248, 2.266], [0.465, 7.456, 0.535], [5.275, 9.184, 4.542], [1.27, 10.196, 4.399], [9.856, 2.792, 10.375], [1.07, 10.745, 7.122], [4.494, 6.69, 11.068], [0.774, 4.454, 0.072], [3.937, 7.057, 2.708]], "Zr": [[9.846, 3.163, 2.498], [5.194, 1.907, 7.525], [4.09, 1.05, 3.644], [0.54, 10.75, 10.698], [1.508, 2.007, 8.907], [3.208, 4.581, 8.855], [2.572, 2.181, 1.098], [5.543, 0.738, 0.457]]}}, "run_times": ["melt and quench on the learned potential PET-MAD-S 1.6, 3 runs (99 atoms): 2,905 to 3,921 s each on 4 vCPUs (Intel Xeon).", "r²SCAN+rVV10 relaxation in VASP, 6 runs (99 to 102 atoms): 249 to 480 s each on 16 vCPUs (AMD EPYC, Intel Xeon).", "r²SCAN response to a field in VASP, 4 runs (99 to 102 atoms): 1,076 to 1,520 s each on 16 vCPUs (AMD EPYC, Intel Xeon).", "r²SCAN+rVV10 force constants in VASP, 4 runs (99 to 102 atoms): 380 to 834 s each on 16 vCPUs (AMD EPYC).", "r²SCAN+rVV10 elastic constants in VASP, 6 runs (99 to 102 atoms): 685 to 1,201 s each on 16 vCPUs (AMD EPYC, Intel Xeon).", "HSE06 levels in VASP, 4 runs (99 to 102 atoms): 120 to 177 s each on 16 vCPUs (AMD EPYC, Intel Xeon).", "r²SCAN optical spectrum in VASP, 4 runs (99 to 102 atoms): 365 to 854 s each on 16 vCPUs (AMD EPYC, Intel Xeon).", "melt and quench on the learned potential PET-MAD-S 1.6 (with VASP's single points, to correct its pressure), 3 runs (99 to 102 atoms): 5,544 to 5,961 s each on 4 vCPUs (AMD EPYC).", "r²SCAN response to a field in VASP (again, by damped steps, as the Born charges had missed their sum rule) (102 atoms): 1,832 s on 16 vCPUs (AMD EPYC)."]}